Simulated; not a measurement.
{"formula": "SrCuO2", "space_group": "Cmcm", "property": "vacancy", "of": {"defect": "Cu vacancy", "charge": 0}, "method": {"name": "r²SCAN supercell, relaxed in a fixed cell", "program": "dft", "known_error": "In 25 pure metals the vacancy's energy was 0.3 eV from the measured one on average and up to 1.1 eV off, and five vacancies other than O's in compounds with a gap were 0.2 to 1.1 eV too low; no alloy or metallic compound was checked, and of magnetic compounds only two oxides, whose O vacancies were 0.3 and 0.9 eV too high."}, "notes": ["Those differ slightly, which adds to the error of any difference between the runs, and can by itself fail a check.", "It is in an antiferromagnetic supercell of 80 atoms that repeats every 10.5 Å.", "In the compound the chemical potential of Cu is at most its element's, and wherever it is lower, the vacancy costs less by as much.", "Only the neutral defect was calculated, though in a crystal with a gap a charged one may cost less.", "The remaining notes are on the crystal's structure and ground state.", "r²SCAN can choose the wrong magnetic order, or give one to a crystal that really has none."], "caution": "Some of these results are doubtful; see the notes after them.", "values": {"formation_energy_with_its_atom_put_in_its_element_eV": 1.84, "the_same_with_no_atom_moved_eV": 3.25, "element_as": "fcc Cu (space group Fm-3m)", "change_of_net_moment_muB": 1.0}, "structure": {"cell": {"a": 3.591, "b": 16.225, "c": 3.913}, "sites": [["Sr", "4c", 0, 0.168, 0.25], ["Cu", "4c", 0, 0.4385, 0.25], ["O", "4c", 0, 0.3211, 0.25], ["O", "4c", 0, 0.5554, 0.25]], "relaxed_in": "r²SCAN", "starting_structure": "a calculated one from the Materials Project"}, "ground_state": {"method": "r²SCAN", "program": "dft", "energy_above_hull_meV_per_atom": 0, "magnetic_order": "antiferromagnetic"}, "notes_on_the_results": {"notes": ["Relaxing moves the nearest atoms: 4 O by 0.19 Å outwards on average.", "The crystal's gap in r²SCAN is 1.12 eV, and the vacancy leaves 4.0 empty states in it, about 0.6 eV above the valence band.", "Many real oxides, nitrides and halides trap a hole on one or two anions beside a cation's vacancy, and a functional without exact exchange tends to spread it. So such a vacancy's empty levels may lie much deeper in the gap, and nothing here shows that it is a shallow acceptor.", "A learned potential (PET-OMat) gave DFT its first guess, and found no other low minimum by pushing the atoms around this vacancy. Four further starting structures for DFT had a new bond between two of the vacancy's anions. Those gave no clearly lower form.", "The remaining notes are on the crystal's structure and ground state.", "Without a U, the gap in r²SCAN of a compound with moments on an open d shell can be several times too narrow."]}, "run_times": {"this_property": ["The learned potential PET-OMat, relaxations of a supercell with a vacancy (79 atoms, 1 defect position): 34 s on 16 vCPUs (Intel Xeon).", "r²SCAN relaxation in a fixed cell, 5 runs (8 k-points, spin-polarised): from 1.9 min (80 atoms, 5 steps) to 6.1 min (79 atoms, 14 steps) on 16 vCPUs (AMD EPYC), summing to 16 min.", "r²SCAN single point, 3 runs (spin-polarised): from 16 s (16 atoms, 135 k-points) to 3.3 min (79 atoms, 3×3×3 k-mesh) on 16 vCPUs (AMD EPYC), summing to 5.5 min.", "r²SCAN single point (16 atoms, 40 k-points, spin-polarised): 24 s on 4 vCPUs (AMD EPYC).", "r²SCAN relaxation in a fixed cell, with its SCF unconverged (79 atoms, 8 k-points, spin-polarised, 10 steps): 48 min on 16 vCPUs (AMD EPYC).", "r²SCAN relaxation in a fixed cell (79 atoms, 8 k-points, spin-polarised, 18 steps): 2.0 h on 32 vCPUs (AMD EPYC).", "Together these used 83 vCPU-hours.", "Its runs, timed or not, include those on the perfect crystal, but not any shared ones behind its element's energy."]}}